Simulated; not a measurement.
{"formula": "Mg8ZnGa2", "space_group": "C2/m", "property": "relaxed structure and formation energy", "method": {"name": "r²SCAN", "program": "dft", "known_error": "On alloys and other crystals with few anions or none in our tests, it missed measured formation enthalpies by 0.05 eV per atom and volumes by 1.5% on average. Its competing phases and elements may have used any of our builds. Put on one zero, their energies agreed within 0.13 meV per atom in nine of ten, but about one magnetic run in fifty ended in another state."}, "notes": ["A learned potential took the relaxation's first steps, and DFT finished it. No distortion of lower symmetry was looked for, except any that an order of spins or orbitals brings, so the crystal may be unstable against one.", "The hull is built from a list of measured and predicted phases of these elements, in the same method. Most of those were relaxed by a learned potential and then loosely by DFT, which in a few left the potential's cell as it was.", "The states at the Fermi level are averaged over about 0.1 eV.", "A label such as Mg1 counts that element's sites, in the structure's order.", "The formation energy is relative to hcp Mg, hcp Zn and α-Ga.", "Our list of phases has no other structure of this formula, so none was compared."], "structure": {"cell": {"a": 15.764, "b": 4.564, "c": 6.719, "beta": 113.09}, "sites": [["Mg", "4i", 0.0958, 0, 0.4467], ["Mg", "4i", 0.1659, 0, 0.9365], ["Mg", "4i", 0.3101, 0, 0.7235], ["Mg", "4i", 0.4761, 0, 0.2172], ["Zn", "2a", 0, 0, 0], ["Ga", "4i", 0.3207, 0, 0.321]], "relaxed_in": "r²SCAN", "before_relaxation": {"source": "a calculated one from the Alexandria database", "space_group": "C2/m", "cell": {"a": 15.72, "b": 4.592, "c": 6.942, "beta": 114.49}, "sites": [["Mg", "4i", 0.0944, 0, 0.4465], ["Mg", "4i", 0.1673, 0, 0.9312], ["Mg", "4i", 0.3136, 0, 0.7277], ["Mg", "4i", 0.4744, 0, 0.2163], ["Zn", "2a", 0, 0, 0], ["Ga", "4i", 0.3195, 0, 0.3258]]}}, "values": {"formation_energy_eV_per_atom": -0.08, "energy_above_hull_meV_per_atom": 33, "cohesive_energy_eV_per_atom": 1.97, "band_gap_eV": 0.0, "states_at_fermi_level_per_eV_per_atom": 0.32, "unenhanced_sommerfeld_coefficient_mJ_per_K2_per_mol_of_atoms": 0.75, "density_g_per_cm3": 2.98, "volume_Å3_per_atom": 20.21, "magnetic_order": "none", "dimensions_of_bonding": 3, "is_polar": false, "nearest_neighbours_Å": {"Mg–Ga": 2.77, "Mg–Zn": 2.78}, "neighbours": {"Mg1": "1 Zn at 2.78 Å, 2 Ga at 2.79 Å and 7 Mg at 2.98 to 3.37 Å", "Mg2": "3 Ga (1 at 2.77 and 2 at 2.92 Å), 1 Zn at 2.81 Å and 8 Mg at 3.03 to 3.34 Å [distorted cuboctahedron]", "Mg3": "3 Ga (1 at 2.77 and 2 at 3.01 Å) and 8 Mg at 3.13 to 3.32 Å", "Mg4": "1 Ga at 2.80 Å, 2 Zn at 2.81 Å and 8 Mg at 2.98 to 3.57 Å [1 more Ga at 3.48 Å]", "Zn": "8 Mg (2 at 2.78 and 6 at 2.81 Å) [distorted cube]", "Ga": "9 Mg at 2.77 to 3.01 Å"}, "lowest_mixture_of_other_formulas": [{"formula": "Mg5Ga2", "space_group": "Ibam", "share_of_atoms": 0.636, "formation_energy_eV_per_atom": -0.142, "structure_is_from": "the Materials Project"}, {"formula": "Mg", "share_of_atoms": 0.227}, {"formula": "MgZn2", "space_group": "P6_3/mmc", "share_of_atoms": 0.136, "formation_energy_eV_per_atom": -0.165, "structure_is_from": "the Materials Project"}], "energy_above_that_mixture_meV_per_atom": 33}, "notes_on_the_results": {"notes": ["The relaxed crystal is itself among the listed phases, one from Alexandria.", "No moments survive from a start with parallel spins."]}, "run_times": {"relaxation_and_ground_state": ["The learned potential PET-MAD, first guess at the structure, which DFT may not use (11 atoms): 12 s on 4 vCPUs (Intel Xeon).", "r²SCAN single point, 2 runs (11 atoms): 11 s (144 k-points, light settings) and 19 s (48 k-points, spin-polarised) on 4 vCPUs (AMD EPYC).", "r²SCAN single point, 2 runs (11 atoms): 8 s (144 k-points, spin-polarised, light settings) and 12 s (432 k-points) on 16 vCPUs (AMD EPYC).", "r²SCAN relaxation, 2 runs (11 atoms, 5 steps): 11 s (200 k-points) and 20 s (432 k-points) on 16 vCPUs (AMD EPYC).", "r²SCAN single point with band energies (11 atoms, 192 k-points, bands at 278 k-points): 12 s on 16 vCPUs (AMD EPYC).", "Together these used 20 vCPU-minutes."]}}